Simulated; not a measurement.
{"formula": "Mg2SeS", "space_group": "R-3m", "property": "point defect", "of": {"defect": "N on S's site"}, "method": {"name": "HSE06 supercell at one k-point, with the atoms held where r²SCAN left them after a search in PBEsol, and corrected for its size", "program": "VASP 6.6.1, with our DFT code for the band gap and the permittivities, and pydefect 0.10.1 for the correction", "known_error": "Only two deep acceptors' levels were checked, which were 0.06 and 0.13 eV deeper than measured; it binds localised holes less deeply than our study in r²SCAN, by up to 2 eV in the widest gaps."}, "notes": ["Charges from +1 to −1 were calculated, in a supercell of 48 atoms whose images lie 10.0 Å apart. There, at one mean-value k-point, away from Γ, VASP relaxed ten defect structures with PBEsol, and then, with r²SCAN, the best at each charge that the defect held. A relaxation stops, often at its first step in the second functional, once it is predicted to gain under 4 meV more in the first or 8 meV in the second, and that gain is counted. One that runs out of steps may have up to 50 meV left. The size correction (after Kumagai and Oba) uses a static permittivity of 15.9 to 16.1 by axis.", "Only the nearest neighbours are listed, so longer bonds may be left out.", "The remaining notes are on the crystal's structure and ground state.", "The gap in r²SCAN is typically 20 to 30% too narrow, by our tests."], "caution": "Some of these results are doubtful; see the notes after them.", "structure": {"cell": {"a": 3.775, "c": 18.497}, "sites": [["Mg", "6c", 0, 0, 0.2469], ["Se", "3a", 0, 0, 0], ["S", "3b", 0, 0, 0.5]], "relaxed_in": "r²SCAN", "starting_structure": "a calculated one from the Alexandria database"}, "values": {"host_band_gap_eV": 2.89, "stable_charges": [0, -1], "further_charges_may_be_stable": true, "transition_levels": [{"charges": "0/-1", "above_valence_band_eV": 0.04, "below_conduction_band_eV": 2.85, "kind": "shallow acceptor"}]}, "ground_state": {"method": "r²SCAN", "program": "our DFT code", "energy_above_hull_meV_per_atom": 19, "magnetic_order": "none"}, "notes_on_the_results": {"notes": ["VASP then ran HSE06 on three of the defect's structures and on the perfect cell, with the atoms held. Those are the states that were stable in r²SCAN or might become so, and the hybrid hasn't tested any other charge. The valence-band top is the perfect cell's highest level, moved by r²SCAN's step from its k-point to the true top, and the gap of 2.9 eV is HSE06's by our DFT code.", "As the Fermi level rises through the gap, the defect's charge goes from 0 to −1. (0/−1) is shallow: no deeper state of its hole was found, and a hydrogen-like model with a calculated band mass of 0.82 free-electron masses binds it by roughly 0.043 eV. No positive state was found to be stable in the gap (but no starting structure put a second hole into the first one's distortion).", "Counting from the valence-band top, the study from r²SCAN's energies, in the same gap, has (0/−1) at 0.18 eV. That study's energy at a charge of 0 isn't plain r²SCAN's, whose self-interaction tends to spread a carrier. The trapped hole's energy is taken from its orbital, as calculated in the same structure without that carrier.", "At a charge of −1, it has 6 Mg at 2.26 Å, where S had 6 Mg at 2.64 Å.", "A shallow level's depth isn't the hybrid's own, since the model takes its mass and permittivity from the study in r²SCAN. HSE06 often makes so wide a gap too narrow, by a few tenths of an eV or, in the widest, by over 2 eV, so levels may lie further from one edge or both than is given, and one just inside the true gap may be missed."]}, "run_times": {"this_property": ["Our DFT code, r²SCAN single point (4 atoms, 108 k-points): 4 s on 4 vCPUs (Intel Xeon).", "Our DFT code, HSE06 single point (4 atoms, 108 k-points): 10 s on 16 vCPUs (Intel Xeon).", "Our DFT code, r²SCAN single point with band energies (4 atoms, 256 k-points, bands at 4 k-points): 6 s on 4 vCPUs (Intel Xeon).", "Our DFT code, r²SCAN DFPT Γ-point phonons, permittivity and Born charges with their ground state (4 atoms, 108 k-points, further k-points of its own for the field's response): 18 s on 4 vCPUs (AMD EPYC).", "pydefect, finite-size charge corrections, 17 runs: 2 to 3 s each on 4 vCPUs (AMD EPYC), summing to 46 s.", "Its runs, timed or not, include those on the perfect crystal, and the semilocal search for the defect's structures."]}}